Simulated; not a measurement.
{"property": "formation energy and charge levels of a defect in a 2D semiconductor or insulator", "host": "monolayer MoTe₂ (2H)", "formula": "MoTe2", "defect": "an adatom of Au", "symbol": "Au_ad", "series": ["Adatoms on monolayer MoTe₂, with what is put in changing", "Monolayers with Au as an adatom, with the host changing"], "method": "Plane-wave PAW DFT in our DFT code, on a free-standing monolayer that repeats only in its plane, with no symmetry and no vibrations. r²SCAN+rVV10 made 93 rough relaxations in a cell of 36 sites at one k-point, from different sites, remade bonds, random moves and net spins, and from the lowest neutral shapes among 120 relaxations in the learned potential PET-MAD and in another. r²SCAN+rVV10 relaxed the lowest few at each charge in the main cell of 108 sites at Γ, and HSE06, which has no dispersion here, relaxed the lowest few of those, and each charge's shape at the next. r²SCAN+rVV10 also tried HSE06's lowest. rev-vdW-DF2 relaxed only r²SCAN+rVV10's lowest, or failing that HSE06's. Each of these three functionals has its own lattice, which is held. Forces were brought under 0.025 eV/Å. The charges from −2 to +2 were tried. The screened hybrid is a single point on HSE06's structure. It is r²SCAN with a share of exact exchange that follows the sheet's calculated screening, from 5% at short range to 100% at long range. Spin–orbit coupling is only in the values that name it, which are single points with any moment along the normal. Each listed charge's lowest state in the main cell was tested by our DFT code's search for lower electronic states. A charged cell is corrected to a lone defect by our own form of the dielectric-slab correction (after Komsa and others, Phys. Rev. X 4, 031044), with r²SCAN+rVV10's static polarisabilities and the far atoms' potentials.", "lab_check_and_known_error": "This kind missed its lab check for levels, sites and ionisation energies, and passed it for the type of doping. The levels were measured by tunnelling in Mo and W dichalcogenides on substrates, while these sheets are free, and are themselves uncertain by 0.1 to 0.35 eV. With spin–orbit shifts added, HSE06's one-electron levels missed 21 measured depths by 0.30 eV on average (14% of the gap, against a mark of 10%), mostly by being shallower, and ordered 87% of clearly different pairs rightly. Its charge transition levels missed 12 by 0.29 eV (15%), the screened hybrid's by 0.27 (14%), and both ordered only 55% rightly. HSE06 had the measured type of doping in 24 of 26 cases, and the site, shape or spin in 10 of 14, some of them measured on thicker crystals, and two hosts' ionisation energies missed by 3% on average. Before doubtful measurements were set aside those were 25 of 29, 10 of 15 and, for three hosts, 6%. No formation energy was checked against a measurement. In r²SCAN+rVV10, and mostly in Mo and W dichalcogenides, a cell about twice as large moved formation energies and levels by 0.02 eV on average (under 1% of the mean energy or gap), though a shallow carrier's can move by 0.2. In that functional VASP repeated 49 formation energies to 0.02 eV on average (0.7% of their mean size), and 99 levels to under 0.01 eV (0.3% of the gap). In 59 cases from across this kind, a search with three times the starts found an HSE06 state that was over 0.1 eV lower (4% of a typical gap) at 10 of 195 charges, by up to 0.85 eV, though at none in a Mo or W dichalcogenide.", "definitions": "A defect counts as named while its guests stay near their sites and no other atom leaves its own by most of a bond. Other defects of the same atoms, such as swaps, weren't searched in full. Charge transition levels are thermodynamic, between the lowest shapes and spins found at each charge, and include the weakly screened energy of charging a sheet in vacuum. Of the band gaps, only the screened hybrid's and G₀W₀'s have that energy too, so a level just beyond another method's edge (a negative depth) can be inside a free sheet's gap. The screened hybrid's depths can be a few tenths of an eV too large, as its gap is mostly wider than G₀W₀'s and lacks spin–orbit coupling. A substrate or a dielectric would narrow the gap, and make donors and acceptors shallower. A carrier spreads over the cell if its mean weight on the outer half of the atoms is over 60% of that on all. A charge that is only such a carrier isn't counted, and a method that doesn't hold a charge has no value for its levels. A defect that is positive at mid-gap acts as a donor, and one that is negative as an acceptor, while a neutral one may still be a deep trap. There two charges are given where a level lies within 0.1 eV, and a neutral defect's spread carrier counts as given up. The screening length is 2π times the in-plane polarisability. One-electron levels are Kohn–Sham eigenvalues above that method's valence band, aligned by the far atoms with no charge correction. They're among the ten bands on either side of the last filled one, less those that spread over the cell. Without spin or spin–orbit coupling each holds two electrons. HSE06's solid reservoirs have r²SCAN+rVV10's cells, which are scaled to its own minimum unless they hold layers, chains or molecules. In a limit that is rich in one of the host's elements, the monolayer sets the other's, and no further compound is considered. A method in which the monolayer is unstable against its elements has no such limits. Heights count from the bent sheet, and nearest atoms are in Å from the defect's middle, with z along the normal. Moments are Hirshfeld's. A small v is a vacancy.", "notes": ["At the charge +2, r²SCAN+rVV10 didn't hold a further hole at the defect.", "At the charge -2 an atom drifted away from the sheet in at least one method, so the levels and the stable charges leave it out."], "host_values": {"lattice_constants_Å": {"HSE06": [3.512], "r²SCAN+rVV10": [3.54], "rev-vdW-DF2": [3.538]}, "bonds_in_HSE06_Å": {"Mo–Te": [2.7]}, "band_gap_eV": {"HSE06": 1.57, "screened hybrid": 1.9, "r²SCAN+rVV10": 1.17, "rev-vdW-DF2": 1.11, "r²SCAN+rVV10 with spin–orbit coupling": 1.04, "G₀W₀ from r²SCAN, on HSE06's structure": 1.67}, "valence_band_from_the_vacuum_eV": {"HSE06": -5.22, "screened hybrid": -5.4, "r²SCAN+rVV10": -5.08, "rev-vdW-DF2": -5.08, "r²SCAN+rVV10 with spin–orbit coupling": -4.95}, "static_screening_length_in_r²SCAN+rVV10_Å": 67.6, "carriers_trapped_by_the_perfect_sheet": {"about": "In the same cells and methods, the sheet with no defect was searched for a pair of holes or of electrons that traps itself, from joined atoms and broken bonds, and in HSE06 for a single carrier, from a few distortions. A positive depth means that they are lower trapped than in the band, and a negative one that the state is metastable. No barrier to trapping was calculated, and none of this was checked against a measurement.", "states": [{"carriers": "an electron", "structure_in_HSE06": "No bond is made or broken. The largest moment is 0.78 μB, on Mo.", "transition": "(0/-1)", "below_the_conduction_band_eV": {"HSE06": -0.06, "screened hybrid": 0.02}}, {"carriers": "two electrons", "structure_in_HSE06": "No bond is made or broken. The largest moment is 0.80 μB, on Mo.", "transition": "(0/-2)", "below_the_conduction_band_eV": {"HSE06": -0.33, "screened hybrid": -0.24}}]}, "formation_energy_eV_per_formula_unit": {"HSE06": -1.0, "r²SCAN+rVV10": -0.66, "rev-vdW-DF2": -0.53}}, "formation_energy_when_neutral_eV": {"from fcc Au": {"HSE06": 2.12, "r²SCAN+rVV10": 2.43, "rev-vdW-DF2": 2.1}}, "energy_released_as_the_free_neutral_atom_joins_the_sheet_eV": {"HSE06": 0.8, "r²SCAN+rVV10": 1.39, "rev-vdW-DF2": 1.27}, "charge_with_the_Fermi_level_at_mid_gap": {"HSE06": "0", "screened hybrid": "0", "r²SCAN+rVV10": "0", "rev-vdW-DF2": "0"}, "charges_stable_within_the_gap": {"HSE06": [1, 0, -1], "screened hybrid": [1, 0, -1]}, "charge_transition_levels": [{"transition": "(+1/0)", "from_the_vacuum_eV": {"HSE06": -4.91, "screened hybrid": -4.96, "r²SCAN+rVV10": -4.97, "rev-vdW-DF2": -5.04, "r²SCAN+rVV10 with spin–orbit coupling": -4.95}, "above_the_valence_band_eV": {"HSE06": 0.3, "screened hybrid": 0.44, "r²SCAN+rVV10": 0.1, "rev-vdW-DF2": 0.04, "r²SCAN+rVV10 with spin–orbit coupling": 0.0}, "below_the_conduction_band_eV": {"HSE06": 1.26, "screened hybrid": 1.47, "r²SCAN+rVV10": 1.07, "rev-vdW-DF2": 1.07, "r²SCAN+rVV10 with spin–orbit coupling": 1.04}}, {"transition": "(0/-1)", "from_the_vacuum_eV": {"HSE06": -3.92, "screened hybrid": -4.0, "r²SCAN+rVV10": -4.07, "rev-vdW-DF2": -4.22, "r²SCAN+rVV10 with spin–orbit coupling": -4.05}, "above_the_valence_band_eV": {"HSE06": 1.29, "screened hybrid": 1.4, "r²SCAN+rVV10": 1.01, "rev-vdW-DF2": 0.86, "r²SCAN+rVV10 with spin–orbit coupling": 0.89}, "below_the_conduction_band_eV": {"HSE06": 0.28, "screened hybrid": 0.5, "r²SCAN+rVV10": 0.16, "rev-vdW-DF2": 0.25, "r²SCAN+rVV10 with spin–orbit coupling": 0.14}}], "agreement_of_the_methods": "HSE06, r²SCAN+rVV10 and rev-vdW-DF2 agree on the sign of the formation energy from the elements, and span 0.33 eV, or 14% of the largest. HSE06, screened hybrid, r²SCAN+rVV10 and rev-vdW-DF2 agree on its charge at mid-gap. From the vacuum, the 4 functionals' (+1/0) levels span 0.13 eV, or 8% of HSE06's gap. From the vacuum, the 4 functionals' (0/-1) levels span 0.30 eV, or 19% of HSE06's gap.", "states": [{"charge": 1, "method": "HSE06", "net_spin_μB": 0, "structure": "One Au lies 1.93 Å beyond the sheet's outer plane of atoms, in a hollow, with 3 Te at 2.82 (×2) and 2.84 Å.", "Bader_charges_e": ["Au +0.02"], "one_electron_levels_in_the_gap_eV": {"HSE06": ["0.75: empty, 34% on Au, 33% on Mo, 33% on Te"], "r²SCAN+rVV10 with spin–orbit coupling": ["0.31 (×2): empty"]}, "charge_correction_eV": 0.7, "nearest_atoms": ["Au 0.00 0.00 3.73", "Te -0.02 -2.02 1.76", "Te 1.74 1.03 1.76", "Te -1.78 1.03 1.77", "Mo 1.75 -1.01 0.01", "Mo -0.02 2.05 0.01", "Mo -1.79 -1.01 0.01"], "next_states_found": [{"higher_by_eV": {"HSE06": 0.08}, "net_spin_μB": 0, "structure": "One Au lies 2.31 Å beyond the sheet's outer plane of atoms, in line with a site of Te along the normal, with 1 Te at 2.53 Å."}]}, {"charge": 0, "method": "HSE06", "net_spin_μB": 1, "structure": "One Au lies 2.10 Å beyond the sheet's outer plane of atoms, in a hollow, with 3 Te at 2.93 Å.", "largest_moments_μB": ["Au 0.42", "Mo 0.27", "Mo 0.26", "Mo 0.26", "Mo -0.06", "Mo -0.06", "Mo -0.06"], "Bader_charges_e": ["Au -0.20"], "one_electron_levels_in_the_gap_eV": {"HSE06": ["0.44: up, filled, 37% on Au, 32% on Te, 31% on Mo", "1.14: down, empty, 36% on Mo, 33% on Au, 31% on Te"], "r²SCAN+rVV10 with spin–orbit coupling": ["0.24: filled", "0.64: empty"]}, "nearest_atoms": ["Au 0.00 0.00 3.91", "Te 1.75 1.01 1.81", "Te -1.78 1.01 1.81", "Te -0.01 -2.05 1.81", "Mo -0.01 2.02 0.03", "Mo 1.74 -1.02 0.03", "Mo -1.77 -1.02 0.03"]}, {"charge": -1, "method": "HSE06", "net_spin_μB": 0, "structure": "One Au lies 2.20 Å beyond the sheet's outer plane of atoms, in a hollow, with 3 Te at 2.98 Å.", "Bader_charges_e": ["Au -0.46"], "one_electron_levels_in_the_gap_eV": {"HSE06": ["0.86: filled, 37% on Au, 34% on Mo, 29% on Te"], "r²SCAN+rVV10 with spin–orbit coupling": ["0.58 (×2): filled"]}, "charge_correction_eV": 0.73, "nearest_atoms": ["Au 0.00 0.00 4.03", "Te 0.00 -2.04 1.86", "Te -1.77 1.03 1.86", "Te 1.77 1.02 1.86", "Mo -1.74 -1.00 0.07", "Mo 1.74 -1.00 0.07", "Mo 0.00 2.02 0.07"], "next_states_found": [{"higher_by_eV": {"HSE06": 0.16}, "net_spin_μB": 0, "structure": "One Au lies 2.26 Å beyond the sheet's outer plane of atoms, in line with a site of Mo along the normal, with 3 Te at 3.01 Å."}, {"higher_by_eV": {"HSE06": 0.3}, "net_spin_μB": 2, "structure": "One Au lies 2.17 Å beyond the sheet's outer plane of atoms, bridging two atoms, with 2 Te at 2.73 and 3.10 Å. Its moments are opposed (a broken-symmetry state), so this isn't a true gap between multiplets."}]}], "lowest_neutral_shapes_of_the_search": [{"method": "r²SCAN+rVV10, roughly, in the small cell", "above_the_lowest_eV": 0.0, "net_spin_μB": 1, "structure": "One Au lies 2.00 Å beyond the sheet's outer plane of atoms, in a hollow, with 3 Te at 2.87 Å."}, {"method": "r²SCAN+rVV10, roughly, in the small cell", "above_the_lowest_eV": 0.14, "net_spin_μB": 1, "structure": "One Au lies 1.99 Å beyond the sheet's outer plane of atoms, in line with a site of Mo along the normal, with 3 Te at 2.83, 2.86 and 2.90 Å."}], "run_times": ["r²SCAN+rVV10 single point in our DFT code (36 atoms): 14 s on 4 vCPUs (AMD EPYC).", "r²SCAN+rVV10 rough relaxations of the search, up to eight in turn, in our DFT code, 20 runs (37 atoms): 59 to 6,426 s each on 4 vCPUs (AMD EPYC, Intel Xeon).", "relaxations with a learned potential, and not DFT (37 atoms): 8 s on one shared H100.", "relaxations with the learned potential PET-MAD, and not DFT (37 atoms): 53 s on 16 vCPUs (AMD EPYC).", "r²SCAN+rVV10 single point in our DFT code, 5 runs (108 to 109 atoms): 39 to 116 s each on 16 vCPUs (AMD EPYC).", "r²SCAN+rVV10 relaxation in our DFT code, 13 runs (109 atoms): 66 to 2,953 s each on 16 vCPUs (AMD EPYC, Intel Xeon).", "HSE06 single point in our DFT code (108 atoms): 14 s on one H100.", "HSE06 relaxation in our DFT code, 6 runs (109 atoms): 13 to 44 s each on one H200.", "HSE06 relaxation in our DFT code (109 atoms): 15 s on one H100.", "HSE06 search for a lower electronic state in our DFT code (109 atoms): 65 s on one H100.", "HSE06 search for a lower electronic state in our DFT code (109 atoms): 1,278 s on 32 vCPUs (AMD EPYC).", "r²SCAN+rVV10 search for a lower electronic state in our DFT code, 3 runs (109 atoms): 263 to 397 s each on 16 vCPUs (AMD EPYC).", "screened hybrid single point in our DFT code (108 atoms): 31 s on one H200.", "screened hybrid single point with a search for a lower electronic state in our DFT code, 2 runs (109 atoms): 49 to 132 s each on one H200.", "rev-vdW-DF2 single point in our DFT code (108 atoms): 26 s on 16 vCPUs (AMD EPYC).", "rev-vdW-DF2 relaxation with a search for a lower electronic state in our DFT code, 3 runs (109 atoms): 59 to 170 s each on 16 vCPUs (AMD EPYC).", "r²SCAN+rVV10 spin–orbit single point in our DFT code (108 atoms): 15 s on one H200.", "r²SCAN+rVV10 spin–orbit single point with a search for a lower electronic state in our DFT code, 2 runs (109 atoms): 25 to 52 s each on one H200.", "HSE06 search for a lower electronic state in our DFT code, 2 runs (109 atoms): 55 to 63 s each on one H200.", "screened hybrid single point with a search for a lower electronic state in our DFT code (109 atoms): 56 s on one H100.", "r²SCAN+rVV10 spin–orbit single point with a search for a lower electronic state in our DFT code (109 atoms): 23 s on one H100."]}